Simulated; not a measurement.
{"formula": "Cu2TiS3", "space_group": "Cc", "property": "refractive index and optical absorption", "method": {"name": "r²SCAN by independent particles, moved to HSE06's gap, without excitons, local fields, phonons or spin–orbit coupling", "program": "dft", "known_error": "In our tests on 54 crystals with direct gaps over 1.2 eV, it missed the refractive index measured below the gap by 3% on average, while Abbe numbers were about a quarter too high, and absorption near the edge was often only half the measured."}, "notes": ["The onsets share the error of HSE06's gap. In our tests on nine compounds of Cu with an early transition metal, HSE06 was usually too wide, by 0.3 eV on average, and in two such oxides of Ag it was within 0.25.", "Coordinates of k are in the reciprocal axes of the conventional cell.", "The remaining notes are on the crystal's structure and ground state.", "r²SCAN puts Cu's and Ag's filled d levels too high, so such a compound's gap is typically 0.6 to 1.1 eV too narrow, and can close."], "caution": "The crystal's structure or ground state is in some doubt; see the notes after the results.", "structure": {"cell": {"a": 6.416, "b": 11.195, "c": 6.571, "beta": 109.07}, "sites": [["Cu", "4a", 0, 0.0863, 0], ["Cu", "4a", 0.0186, 0.248, 0.5033], ["Ti", "4a", 0.0217, 0.4166, 0.0121], ["S", "4a", 0.3848, 0.087, 0.1329], ["S", "4a", 0.3931, 0.4169, 0.1328], ["S", "4a", 0.3946, 0.2457, 0.6365]], "relaxed_in": "r²SCAN", "starting_structure": "a calculated one from the Open Quantum Materials Database"}, "values": {"refractive_index_at_long_wavelengths": 3.33, "electronic_permittivity": 11.1, "refractive_index_at_589_nm": 4.78, "refractive_index_at_589_nm_by_polarisation": {"at 17° from c": 4.35, "along b": 4.68, "at 36° from a": 5.28}, "birefringence_at_long_wavelengths": 0.314, "birefringence_at_589_nm": 0.937, "abbe_number": null, "onset_of_direct_absorption_at_1_per_μm_eV": 1.54, "onset_above_band_gap_eV": 0.18, "onset_of_direct_absorption_at_10_per_μm_eV": 1.67, "direct_absorption_at_589_nm_per_μm": 31, "efficiency_of_an_ideal_solar_cell_0.5_μm_thick_by_direct_absorption_percent": 26.6}, "ground_state": {"method": "r²SCAN", "program": "dft", "energy_above_hull_meV_per_atom": 41, "magnetic_order": "none"}, "notes_on_the_results": {"notes": ["Every transition is moved up by 0.70 eV, which makes the least direct gap 1.54 eV, as in HSE06. The band gap in HSE06 is 1.36 eV, and without phonons nothing is absorbed between the two.", "The transition across r²SCAN's least direct gap, at a point near k = (0.33, 1, −0.13), is weak: its Kane energy 2|p|²/m is 0.34 eV, as a mean over polarisations. No transition at that point up to 3.0 eV higher has a mean Kane energy of 1 eV.", "The polarisations' onsets lie close together: their spread, from where one reaches 1 per μm to where all do, is 0.05 eV.", "Up to 9 eV, the mean ε₂, smoothed by 0.1 eV, has peaks of 16 at 2.4 eV and 6.5 at 6.9 eV.", "Light of 589 nm lies above the direct gap, so the index there is the real part of a complex one, which we haven't tested and which can change fast with the wavelength. The mean index doesn't rise from 656 nm to 486, where it is 4.32 and 3.54, so it has no Abbe number.", "Sunlight (AM1.5G) offers 34.3 mA/cm² above the band gap of 1.36 eV, of which a film 500 nm thick on a mirror, with no reflection at its front, absorbs 27.2 by direct transitions. With only the radiative loss of a perfect absorber with that gap, a film's efficiency would be 26.6%.", "The remaining notes are on the crystal's structure and ground state.", "Another structure of this formula, one built by analogy with a form of Cu₂TiTe₃, in space group C2/m, lies 21 meV per atom below the crystal."]}, "run_times": {"this_property": ["HSE06 single point with band energies (12 atoms, 80 k-points, bands at 9 k-points): 40 s on 16 vCPUs (AMD EPYC).", "r²SCAN single point with independent-particle optics (12 atoms, 160 k-points, 80-point k-mesh for the optics, 123 bands, k·p interpolation between the k-points): 2.2 min on 4 vCPUs (AMD EPYC).", "r²SCAN single point with independent-particle optics (12 atoms, 160 k-points, 1 k-point for the optics, 27 empty bands): 66 s on 4 vCPUs (AMD EPYC).", "Together these used 24 vCPU-minutes."]}}